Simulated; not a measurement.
{"formula": "TbCu2Ge2", "space_group": "I4/mmm", "property": "optical response and colour of a metal", "method": {"name": "r²SCAN", "program": "our DFT code", "known_error": "In our tests on 21 metals, its reflectance near 633 nm missed the measured one by 4 percentage points in the median, but by 19 to 28 in copper, TiN and AuAl₂, and in an earlier test by 38 in VN."}, "notes": ["The spectrum is that of independent particles, without local fields or spin–orbit coupling. The free electrons' damping isn't calculated, but taken as 0.1 eV. The transitions between bands are smeared by 0.1 eV, and their lifetimes, which would smooth peaks and dips, are left out.", "A reflectance is a flat surface's at normal incidence, and the colour is that of its mirror reflection in daylight. They and ε are means over polarisations. The film is free-standing and has that mean ε, and the sunlight is AM1.5G. The sphere is far smaller than the wavelength, and a value for a range is a mean over photon energy.", "r²SCAN puts the filled d bands of Cu too high, so any transitions from them begin too low, in a true metal by some tenths of an eV. The 4f electrons of Tb are held in the core, so every transition from or to them is missing.", "The lowest plasmon is taken as the first energy at which ε₁ rises through zero with an ε₂ under 2, or under 5 if that zero is sharp. The strongest peak of energy loss can lie far higher. Over 8 eV ε₁ often grazes zero, so the plasmon can be many eV wide, and another zero could have counted. Its energy hasn't been tested against measurement.", "The remaining notes are on the crystal's structure and ground state.", "Tb is calculated as trivalent, with its 4f electrons held in the core, so their moment and levels are left out. Its PAW file is pslibrary's, regenerated with an added f projector that was set by agreement with VASP."], "structure": {"cell": {"a": 4.04, "c": 10.219}, "sites": [["Tb", "2a", 0, 0, 0], ["Cu", "4d", 0, 0.5, 0.25], ["Ge", "4e", 0, 0, 0.3801]], "relaxed_in": "r²SCAN", "starting_structure": "a calculated one from the Materials Project"}, "values": {"unscreened_plasma_energy_of_free_electrons_eV": 4.94, "least_unscreened_plasma_energy_over_polarisations_eV": 4.82, "polarisation_of_plasmon_and_onset": "none, as they are those of the mean ε", "lowest_plasmon_eV": 16.12, "interband_onset_eV": null, "reflectance_percent": {"450 nm": 49, "550 nm": 47, "633 nm": 51, "650 nm": 52}, "permittivity_at_633_nm": {"ε1": -1.4, "ε2": 16}, "interband_ε2": {"0.5 eV": 22, "0.75 eV": 20, "1 eV": 26, "1.25 eV": 27, "1.5 eV": 26, "2 eV": 15, "3 eV": 13, "5 eV": 10}, "plasmonic_quality_−ε1/ε2_at_633_nm": 0.09, "colour_CIELAB": {"L*": 75, "a*": 4, "b*": 0, "C*": 4}, "sunlight_absorbed_by_an_opaque_piece_percent": 45, "daylight_through_a_10_nm_film_percent": 30, "width_of_hyperbolic_range_eV": 0.0, "absorption_of_a_small_sphere_in_water_um2_per_um3": {"400 to 700 nm": 16, "700 to 1350 nm": 5.6}, "mean_interband_ε2_from_800_to_2500_nm": 25}, "ground_state": {"method": "r²SCAN", "program": "our DFT code", "energy_above_hull_meV_per_atom": 0, "magnetic_order_without_4f_moments": "none"}, "notes_on_the_results": {"notes": ["The free electrons' plasma energy is 4.94 eV (5.0 across c and 4.8 along c). The mean ε₁ first rises through zero at 0.92 eV, but with an ε₂ of 26 that is too damped to count as a plasmon. The lowest zero that is sharp, or has little loss, is the plasmon at 16.12 eV.", "Up to 8 eV, the mean ε₂ of the transitions between bands has a local peak of 28 at 1.4 eV. It is already over 1 at 0.3 eV, the lowest energy that is looked at, so no onset is given. A clear window, in which it stays under 1 just above the plasmon, is looked for only where the plasmon lies under 5 eV.", "At 633 nm, by axis, ε is 0.70 + 14i across c and −5.6 + 20i along c. Depending on the polarisation, it reflects 47% across c and 59% along c, a contrast of 12 points.", "The absorption of a small sphere of it in water has no strong, clear peak between 0.5 and 5 eV, but rises to 50 μm² per μm³ by 5 eV. The sphere's plasmon needs ε₁ near −3.5 and a small ε₂.", "From 3.12 eV to 4.17 eV, ε₁ is negative for one polarisation and positive for another, and that is the widest of several such stretches. But to count as hyperbolic it has to be larger in size than ε₂ in both, and no such range is 0.05 eV wide. Within that stretch it comes nearest at 3.84 eV, where ε is 1.4 + 11i across c and −1.1 + 10i along c."]}, "run_times": {"this_property": ["Our DFT code, r²SCAN single point with independent-particle optics (5 atoms, 864 k-points, 31 empty bands): 4.3 min on 4 vCPUs (AMD EPYC)."]}}